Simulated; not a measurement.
{"series": "Bi on P's site in different crystals", "what_changes": "the host, in order of its band gap", "about": "These values are gathered from the members' own records, and the series may have further members that aren't given here. A pair of members is compared in the methods that have both. The methods disagree on it if two put it in opposite orders, each by more than any stated margin, and it's otherwise too close to tell if one is within that margin. Signs are counted likewise. A percentage is null where the mean size is within the margin. Agreement between methods doesn't show that they're right.", "quantities": [{"quantity": "the donor level, at which it stops being positive, in eV below the conduction-band bottom", "methods_and_checks": ["Each member is one guest atom in a supercell at one k-point, corrected for the cell's size, and usually by a larger cell in r²SCAN, which in narrow gaps has four. With VASP its structures were searched for in PBEsol and relaxed in r²SCAN, with rVV10 where that is named. The hybrids HSE06 and DD-RSH-CAM, in our DFT code, start mainly from those and from each other's, and r²SCAN's levels are set against HSE06's band edges, so the three aren't independent. Spin–orbit coupling is left out. Where an element has several sites, members may be on different ones. A value that isn't settled is left out, and the members' own records have further doubts. On 104 measured levels r²SCAN was 14% of the gap off on average, which passed our mark. It missed on 3d metals on a site and in Ge. On 105 measured levels HSE06 was 13% of the gap off on average, which passed our mark. It missed on 3d metals on a site, on interstitials and in Ge. On 98 measured levels DD-RSH-CAM was 16% of the gap off on average, which passed our mark. It missed on 3d metals on a site, on interstitials, in Ge, on single acceptors, on interstitial hydrogen and on 3d metals. The tests of the method as it's run here weren't blind: the calculation, and our rules for which values count, were refined after results on those cases had been seen, though nothing was fitted to them. In earlier blind tests against measurement, all three passed our mark on hydrogen and missed it on single donors, and r²SCAN passed it on 3d metals and missed it on single acceptors. A level in the gap is never negative, so the tally of signs says nothing here."], "members": [{"member": "In4AsP3 (P-43m)", "note": "None was found in each method."}, {"member": "InP (F-43m)", "note": "None is counted, though there may be one, in r²SCAN+rVV10.", "HSE06": 1.33, "DD-RSH-CAM": 1.28}, {"member": "BP (F-43m)", "note": "None was found in r²SCAN and HSE06. It isn't settled in DD-RSH-CAM."}, {"member": "GaP (F-43m)", "note": "None is counted, though there may be one, in r²SCAN.", "HSE06": 2.12, "DD-RSH-CAM": 2.07}, {"member": "Ga3AlP4 (P-43m)", "note": "None was found in each method."}, {"member": "InAlP2 (P-4m2)", "note": "It has no larger supercell.", "r²SCAN": 1.94, "HSE06": 2.06, "DD-RSH-CAM": 2.06}, {"member": "AlP (F-43m)", "note": "It rests on a trapped carrier's orbital in r²SCAN.", "r²SCAN": 1.84, "HSE06": 2.06, "DD-RSH-CAM": 2.13}, {"member": "GaAl3P4 (P-43m)", "r²SCAN": 1.99, "HSE06": 2.12, "DD-RSH-CAM": 2.15}, {"member": "InAl3P4 (P-43m)", "r²SCAN": 2.04, "HSE06": 2.18, "DD-RSH-CAM": 2.21}], "agreement": {"margin": 0.05, "all methods": {"on_each_member's_sign": {"agree": 6, "disagree": 0}, "on_each_pair's_order": {"agree": 8, "disagree": 2, "too_close_to_tell": 5}}, "DD-RSH-CAM against HSE06": {"on_each_member's_sign": {"agree": 6, "disagree": 0}, "on_each_pair's_order": {"agree": 10, "disagree": 1, "too_close_to_tell": 4}, "mean_difference": 0.005, "mean_absolute_difference_as_percent_of_the_mean_size": 1.9, "mean_absolute_difference_in_changes_between_members_as_percent_of_their_mean_size": 19.4}, "r²SCAN against HSE06": {"on_each_member's_sign": {"agree": 4, "disagree": 0}, "on_each_pair's_order": {"agree": 3, "disagree": 0, "too_close_to_tell": 3}, "mean_difference": -0.153, "mean_absolute_difference_as_percent_of_the_mean_size": 7.2, "mean_absolute_difference_in_changes_between_members_as_percent_of_their_mean_size": 73.8}}}, {"quantity": "formation energy from the elements at 0 K, with the Fermi level in mid-gap, in eV", "methods_and_checks": ["The guest comes from its element at 0 K, and any atom that it replaces returns to its own, so no compound limits their chemical potentials. The Fermi level is in the middle of HSE06's gap, and each method has its own lowest charge there. The elements have r²SCAN's structures and magnetic orders in each method, but for weak moments and moves worth under 0.05 eV, and any change that r²SCAN found in a larger supercell is added in each. Unless it's noted otherwise, the r²SCAN and rev-vdW-DF2 values are VASP's, shifted by our DFT code's difference from it on single points in r²SCAN. The HSE06 value comes from the same code and supercells as its levels, with no dispersion forces. The rev-vdW-DF2 value comes from single points in VASP on r²SCAN's structures and spins, at each charge within 0.5 eV of the lowest in r²SCAN. HSE06's and rev-vdW-DF2's formation energies haven't been checked against measurements."], "members": [{"member": "In4AsP3 (P-43m)", "r²SCAN+rVV10": 1.11, "HSE06": 1.12, "rev-vdW-DF2": 1.16}, {"member": "InP (F-43m)", "r²SCAN+rVV10": 1.24, "HSE06": 1.24, "rev-vdW-DF2": 1.28}, {"member": "BP (F-43m)", "r²SCAN": 4.18, "HSE06": 4.04, "rev-vdW-DF2": 4.1}, {"member": "GaP (F-43m)", "r²SCAN": 1.95, "HSE06": 1.93, "rev-vdW-DF2": 1.93}, {"member": "Ga3AlP4 (P-43m)", "r²SCAN": 1.99, "HSE06": 1.95, "rev-vdW-DF2": 1.96}, {"member": "InAlP2 (P-4m2)", "note": "It has no larger supercell.", "r²SCAN": 1.77, "HSE06": 1.68, "rev-vdW-DF2": 1.74}, {"member": "AlP (F-43m)", "r²SCAN": 2.34, "HSE06": 2.22, "rev-vdW-DF2": 2.31}, {"member": "GaAl3P4 (P-43m)", "r²SCAN": 2.19, "HSE06": 2.1, "rev-vdW-DF2": 2.16}, {"member": "InAl3P4 (P-43m)", "r²SCAN": 2.01, "HSE06": 1.91, "rev-vdW-DF2": 1.97}], "agreement": {"margin": 0.1, "all methods": {"on_each_member's_sign": {"agree": 9, "disagree": 0}, "on_each_pair's_order": {"agree": 33, "disagree": 0, "too_close_to_tell": 3}}, "rev-vdW-DF2 against HSE06": {"on_each_member's_sign": {"agree": 9, "disagree": 0}, "on_each_pair's_order": {"agree": 33, "disagree": 0, "too_close_to_tell": 3}, "mean_difference": 0.0467, "mean_absolute_difference_as_percent_of_the_mean_size": 2.3, "mean_absolute_difference_in_changes_between_members_as_percent_of_their_mean_size": 3.7}, "r²SCAN against HSE06": {"on_each_member's_sign": {"agree": 7, "disagree": 0}, "on_each_pair's_order": {"agree": 18, "disagree": 0, "too_close_to_tell": 3}, "mean_difference": 0.0857, "mean_absolute_difference_as_percent_of_the_mean_size": 3.8, "mean_absolute_difference_in_changes_between_members_as_percent_of_their_mean_size": 6.7}, "r²SCAN+rVV10 against HSE06": {"on_each_member's_sign": {"agree": 2, "disagree": 0}, "on_each_pair's_order": {"agree": 1, "disagree": 0}, "mean_difference": -0.005, "mean_absolute_difference_as_percent_of_the_mean_size": 0.4, "mean_absolute_difference_in_changes_between_members_as_percent_of_their_mean_size": 8.3}}}]}